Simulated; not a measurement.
{"formula": "Ag2O", "space_group": "Pn-3m", "property": "point defect", "of": {"defect": "S on O's site"}, "method": {"name": "r²SCAN supercell at one k-point, searched from several starting structures in PBEsol, corrected for its size, and set against HSE06's band edges", "program": "VASP 6.6.1, with our DFT code for the band edges and the permittivity, and pydefect 0.10.1 for the correction", "known_error": "This sort of defect wasn't checked systematically, but donors' levels deeper than 0.1 eV were 0.4 eV from measured ones on average, and anion vacancies' 0.6 eV; formation energies were 0.5 eV off for Schottky and Frenkel pairs, nearly all in halides, and a like calculation of neutral oxygen vacancies was 0.8 eV off."}, "notes": ["Charges from +2 to −2 were calculated, in a supercell of 48 atoms whose images lie 9.5 Å apart. There, at one mean-value k-point, away from Γ, VASP relaxed 16 defect structures with PBEsol, and then, with r²SCAN, the best at each charge that the defect held. A relaxation stops, often at its first step in the second functional, once it is predicted to gain under 4 meV more in the first or 8 meV in the second, and that gain is counted. One that runs out of steps may have up to 50 meV left. The size correction (after Kumagai and Oba) uses a static permittivity of 6.9, from our DFT code's perturbation theory with r²SCAN. That functional gives this crystal a direct gap of only 0.24 eV, so the permittivity is a rough one, from a coarse k-mesh that avoids the points of high symmetry.", "An electron that might trap itself beside it wasn't sought. Only the nearest neighbours are listed, so longer bonds may be left out.", "The remaining notes are on the crystal's structure and ground state.", "r²SCAN puts Cu's and Ag's filled d levels too high, so such a compound's gap is typically 0.8 to 1.5 eV too narrow, and can close."], "caution": "Some of these results are doubtful; see the notes after them.", "values": {"stable_charges": null, "transition_levels": null, "formation_energy_with_fermi_level_at_valence_band_top_eV": null, "formation_energy_with_fermi_level_in_mid_gap_eV": null}, "structure": {"origin_choice": 2, "cell": {"a": 4.757}, "sites": [["Ag", "4b", 0, 0, 0], ["O", "2a", 0.25, 0.25, 0.25]], "relaxed_in": "r²SCAN", "starting_structure": "a measured one from the Crystallography Open Database"}, "ground_state": {"method": "r²SCAN", "program": "our DFT code", "energy_above_hull_meV_per_atom": 0, "magnetic_order": "none"}, "notes_on_the_results": {"notes": ["The band edges are HSE06's, by our DFT code, 1.1 eV apart. Aligned by the mean electrostatic potential, HSE06's valence-band top lies 0.60 eV below r²SCAN's, and its conduction-band bottom 0.30 eV above r²SCAN's, whose gap is 0.24 eV with the supercell's settings. Unless it is said below, a deep level stays put while those edges move, so its depth changes by that edge's shift.", "The defect's levels aren't settled, since at a charge of −1 and −2 the whole cell rearranged. Started from the same rearrangement, the perfect supercell gains nothing that matters in PBEsol, so the rearrangement is the defect's own, and reaches too far for this cell.", "The study goes on without counting those runs of the defect, so none of the numbers below is settled. That leaves no calculated state at a charge of −1 and −2, though one there may be stable. It may lie far lower, so any formation energy below may be far too high, and any charge beyond those that were calculated is a guess. The states that are counted give no level in the gap.", "At a charge of 0, it has 4 Ag at 2.29 Å, where O had 4 Ag at 2.06 Å, and lies 0.5 Å off the site.", "Formation energy, not settled: 5.74 eV with the Fermi level in mid-gap (5.74 eV at the valence-band top and 5.74 eV at the conduction-band bottom), with chemical potentials, counted from the elements at 0 K, of −5.78 eV for S and −0.30 eV for O, in equilibrium with solid Ag₃O from the Materials Project and solid Ag₃SO₄ from our own calculations. By these energies the crystal can't form from O₂ at 1000 K and 1 bar (−1.10 eV for O), so the growth that needs the least of that gas is taken, whether or not it is the best.", "At a charge of −1 and −2 at least one starting structure didn't settle, or rearranged the whole cell, and is left out."]}, "run_times": {"this_property": ["Our DFT code, r²SCAN single point (6 atoms, 5×5×5 k-mesh): 7 s on 4 vCPUs (Intel Xeon).", "Our DFT code, HSE06 single point (6 atoms, 128 k-points): 10 s on 16 vCPUs (AMD EPYC).", "Our DFT code, r²SCAN single point with band energies (6 atoms, 256 k-points, bands at 4 k-points): 9 s on 4 vCPUs (Intel Xeon).", "Our DFT code, r²SCAN DFPT permittivity and Born charges with their ground state (6 atoms, 5×5×5 k-mesh): 2.3 min on 4 vCPUs (Intel Xeon).", "Our DFT code, r²SCAN DFPT Γ-point phonons with their ground state (6 atoms, 5×5×5 k-mesh): 10 min on 4 vCPUs (Intel Xeon).", "pydefect, finite-size charge corrections, 13 runs: 2 to 4 s each on 4 vCPUs (Intel Xeon), summing to 35 s.", "Its runs, timed or not, include those on the perfect crystal, and any on an element, but not those behind its hull of competing phases."]}}